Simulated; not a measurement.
{"formula": "K2NHS2O6", "space_group": "C2/c", "property": "relaxed structure and formation energy", "method": {"name": "r²SCAN", "program": "dft", "known_error": "On oxides and halides in our tests, it missed measured formation enthalpies by 0.07 eV per atom and volumes by 1% on average. Its competing phases and elements may have used one too. Put on one zero, their energies agreed within 0.13 meV per atom in nine of ten, but about one magnetic run in fifty ended in another state."}, "notes": ["A learned potential took the relaxation's first steps, and DFT finished it. No distortion of lower symmetry was looked for, except any that an order of spins or orbitals brings, so the crystal may be unstable against one.", "The hull is built from a list of measured and predicted phases of these elements, in the same method. Most of those were relaxed by a learned potential and then loosely by DFT, which in a few left the potential's cell as it was.", "A label such as O1 counts that element's sites, in the structure's order.", "A real form can lie above another if it is made at high pressure or temperature. DFT can also misrank two forms, as r²SCAN puts rutile above anatase, and hcp Co above bcc.", "The gap in r²SCAN is typically 20 to 30% too narrow, by our tests."], "structure": {"cell": {"a": 12.408, "b": 7.608, "c": 7.069, "beta": 89.83}, "sites": [["K", "8f", 0.1568, 0.1355, 0.3615], ["N", "4e", 0, 0.5797, 0.25], ["H", "4e", 0, 0.4467, 0.25], ["S", "8f", 0.0996, 0.3245, 0.8674], ["O", "8f", 0.0536, 0.2351, 0.032], ["O", "8f", 0.1481, 0.1983, 0.7369], ["O", "8f", 0.1694, 0.4714, 0.9136]], "relaxed_in": "r²SCAN", "before_relaxation": {"source": "a measured one from the Crystallography Open Database", "space_group": "C2/c", "cell": {"a": 12.43, "b": 7.458, "c": 7.175, "beta": 91.18}, "sites": [["K", "8f", 0.1524, 0.1414, 0.3573], ["N", "4e", 0, 0.577, 0.25], ["H", "4e", 0, 0.4424, 0.25], ["S", "8f", 0.1012, 0.3217, 0.8602], ["O", "8f", 0.0563, 0.2283, 0.0181], ["O", "8f", 0.1481, 0.2001, 0.7277], ["O", "8f", 0.1718, 0.4665, 0.911]]}}, "values": {"formation_energy_eV_per_atom": -1.516, "energy_above_hull_meV_per_atom": 55, "cohesive_energy_eV_per_atom": 4.16, "band_gap_eV": 6.04, "gap_is_direct": false, "least_direct_gap_eV": 6.14, "density_g_per_cm3": 2.52, "volume_Å3_per_atom": 13.9, "magnetic_order": "none", "dimensions_of_bonding": 3, "is_polar": false, "nearest_neighbours_Å": {"N–H": 1.01, "S–O": 1.45, "K–O": 2.69}, "neighbours": {"K": "9 O at 2.69 to 3.32 Å", "N": "1 H at 1.01 Å and 2 S at 1.66 Å (S–N–S 128°)", "H": "1 N at 1.01 Å, facing 2 O at 2.32 Å (N–H···O 134°)", "S": "3 O (1 at 1.45 and 2 at 1.46 Å) and 1 N at 1.66 Å", "O1": "1 S at 1.46 Å and 3 K (1 at 2.77, 1 at 2.82 and 1 at 3.32 Å)", "O2 and O3": "1 S at 1.45 to 1.46 Å and 3 K at 2.69 to 3.02 Å"}, "shortest_distances_of_other_pairs_Å": {"K–S": 3.44, "K–K": 3.5}, "lowest_mixture_of_other_formulas": [{"formula": "K3HS2O8", "space_group": "C2/c", "share_of_atoms": 0.583, "formation_energy_eV_per_atom": -1.857, "structure_is_from": "the Materials Project"}, {"formula": "KHSO4", "space_group": "Pbca", "share_of_atoms": 0.292, "formation_energy_eV_per_atom": -1.667, "structure_is_from": "the Materials Project"}, {"formula": "N2", "space_group": "Pa-3", "share_of_atoms": 0.083, "formation_energy_eV_per_atom": -0.016, "structure_is_from": "the Materials Project"}, {"formula": "S", "share_of_atoms": 0.042}], "energy_above_that_mixture_meV_per_atom": 55}, "measured": ["Measured at an unlisted temperature: a = 12.430 Å, b = 7.458 Å, c = 7.175 Å and β = 91.18° (Cruickshank and Jones, Acta Crystallographica 16, 877, 1963; COD 2310371). The relaxed volume is 0.3% larger. In the measured cell, the relaxed fractional coordinates put every atom within 0.12 Å of its measured place.", "Measured: density 2.515 g/cm³.", "Measured: volume 13.85 Å³/atom (diffraction)."], "notes_on_the_results": {"notes": ["Through its 1 N and 3 O, S shares a corner with 1 S (S–N–S 128°). That count leaves out K.", "The formation energy is relative to bcc K, N₂ molecules, H₂ molecules, orthorhombic S₈ and O₂ molecules.", "Another structure of this formula, one from the Materials Project in space group Cc, lies 7 meV per atom below the crystal. That structure has a formation energy of −1.523 eV per atom and 13.9 Å³ per atom, and is listed with 24 atoms in its primitive cell. On its own mesh of k-points, that structure's gap is 6.3 eV in r²SCAN.", "The relaxed crystal is itself among the listed phases, one from the Materials Project, and the Materials Project or the COD lists a sample in its space group.", "No moments survive from a start with parallel spins.", "The band gap is indirect, from the zone-boundary point k = (1, 0, 0) to Γ. The least direct gap lies at Γ. Here k is in the reciprocal axes of the conventional cell."]}, "run_times": {"relaxation_and_ground_state": ["r²SCAN single point (24 atoms, 30 k-points, spin-polarised): 28 s on 4 vCPUs (AMD EPYC).", "r²SCAN single point (24 atoms, 135 k-points): 12 s on 16 vCPUs (AMD EPYC).", "r²SCAN relaxation (24 atoms, 30 k-points, 6 steps): 12 s on 16 vCPUs (AMD EPYC).", "r²SCAN single point with band energies (24 atoms, 30 k-points, bands at 75 k-points): 14 s on 16 vCPUs (AMD EPYC).", "r²SCAN single point with band energies (24 atoms, 30 k-points, bands at 10 k-points): 12 s on 4 vCPUs (AMD EPYC).", "Together these used 13 vCPU-minutes."]}}